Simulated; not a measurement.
{"formula": "CaAg2O4", "space_group": "I4_1/a", "property": "point defect", "of": {"defect": "F on O's site"}, "method": {"name": "HSE06 supercell at one k-point, with the atoms held where r²SCAN left them after a search in PBEsol, and corrected for its size", "program": "VASP 6.6.1, with our DFT code for the band gap and the permittivities, and pydefect 0.10.1 for the correction"}, "notes": ["Charges from +1 to −1 were calculated, in a supercell of 70 atoms whose images lie 10.1 Å apart. There, at one mean-value k-point, away from Γ, VASP relaxed twelve defect structures with PBEsol, and then, with r²SCAN, the best at each charge that the defect held. A relaxation stops, often at its first step in the second functional, once it is predicted to gain under 4 meV more in the first or 8 meV in the second, and that gain is counted. One that runs out of steps may have up to 50 meV left. The size correction (after Kumagai and Oba) uses a static permittivity of 10.5 to 13.5 by axis.", "Each charge's spin was chosen at a k-point that splits degenerate levels, and in PBEsol unless another came close there, so a higher one may be the true one. Only the nearest neighbours are listed, so longer bonds may be left out.", "The remaining notes are on the crystal's structure and ground state.", "In our tests on oxides and fluorides of Cu or Ag that is beyond divalent, the gap in r²SCAN was typically 45 to 65% narrower than HSE06's, which may itself be too wide."], "caution": "Some of these results are doubtful; see the notes after them.", "structure": {"origin_choice": 2, "cell": {"a": 5.939, "c": 10.056}, "sites": [["Ag", "8c", 0, 0, 0], ["Ca", "4b", 0, 0.25, 0.625], ["O", "16f", 0.1488, 0.0456, 0.8233]], "relaxed_in": "r²SCAN", "starting_structure": "a calculated one from the Materials Project"}, "values": {"host_band_gap_eV": 2.48, "stable_charges": [1, 0, -1], "further_charges_may_be_stable": true, "transition_levels": [{"charges": "+1/0", "above_valence_band_eV": 1.72, "below_conduction_band_eV": 0.76}, {"charges": "0/-1", "above_valence_band_eV": 2.17, "below_conduction_band_eV": 0.31}]}, "ground_state": {"method": "r²SCAN", "program": "our DFT code", "energy_above_hull_meV_per_atom": 0, "magnetic_order": "none"}, "notes_on_the_results": {"notes": ["VASP then ran HSE06 on four of the defect's structures and on the perfect cell, with the atoms held. Those are the states that were stable in r²SCAN or might become so, and the hybrid hasn't tested any other charge. The valence-band top is the perfect cell's highest level, moved by r²SCAN's step from its k-point to the true top, and the gap of 2.5 eV is HSE06's by our DFT code.", "As the Fermi level rises through the gap, the defect's charge goes from +1 to 0, then −1. (+1/0) lies 1.72 eV above the valence-band top and 0.76 eV below the conduction-band bottom. (0/−1) lies 2.17 eV above the valence-band top and 0.31 eV below the conduction-band bottom.", "Counting from the valence-band top, the study from r²SCAN's energies, in the same gap, has (+1/0) at 1.69 eV. That study's energy at a charge of 0 isn't plain r²SCAN's, whose self-interaction tends to spread a carrier. The trapped electron's energy is taken from its orbital, as calculated in the same structure without that carrier. Not all of that study's levels are settled.", "At a charge of +1, it has 2 Ag at 2.10 Å and 2 Ca at 2.53 to 2.57 Å, where O had 2 Ag at 2.00 Å and 2 Ca at 2.47 to 2.50 Å. At a charge of 0, with one unpaired electron and 67% of the atoms' spin on one Ag and one O, it has 2 Ag at 2.08 to 2.25 Å and 2 Ca at 2.46 Å, where O had 2 Ag at 2.00 Å and 2 Ca at 2.47 to 2.50 Å. At a charge of −1, with two unpaired electrons and 67% of the atoms' spin on two Ag and two O, it has 2 Ag at 2.23 Å and 2 Ca at 2.38 Å, where O had 2 Ag at 2.00 Å and 2 Ca at 2.47 to 2.50 Å, and lies 0.3 Å off the site.", "With self-interaction taken out, the study in r²SCAN traps an electron 0.79 eV from the conduction-band bottom, at a charge of 0. Methods can differ by half an eV or more on such a carrier, even on one structure.", "No starting structure put a second electron into the first one's distortion, so a state with two may lie lower than any here, which would deepen its level or add one.", "HSE06 often makes so wide a gap too narrow, by a few tenths of an eV or, in the widest, by over 2 eV, so levels may lie further from one edge or both than is given, and one just inside the true gap may be missed.", "The remaining notes are on the crystal's structure and ground state.", "Learned potentials relaxed some other structures of this formula and put them higher, and DFT didn't calculate them, so one may still be lower."], "on_the_method": {"known_error": "Twenty donors' levels were 0.13 eV from measured ones on average, but the eight deeper than 0.1 eV were 0.3 off and the worst 1.2."}}, "run_times": {"this_property": ["Our DFT code, r²SCAN single point (14 atoms, 4×4×4 k-mesh): 6 s on 4 vCPUs (Intel Xeon Platinum 8488C).", "Our DFT code, HSE06 single point with band energies (14 atoms, 5×5×5 k-mesh, bands at 2 k-points): 89 s on 16 vCPUs (Intel Xeon).", "Our DFT code, r²SCAN single point with band energies (14 atoms, 5×5×5 k-mesh, bands at 4 k-points): 15 s on 4 vCPUs (Intel Xeon).", "Our DFT code, r²SCAN DFPT Γ-point phonons, permittivity and Born charges with their ground state (14 atoms, 128 k-points, further k-points of its own for the field's response): 41 s on 16 vCPUs (AMD EPYC).", "pydefect, finite-size charge corrections, 17 runs: 2 to 4 s each on 4 vCPUs (AMD EPYC), summing to 45 s.", "Its runs, timed or not, include those on the perfect crystal, and the semilocal search for the defect's structures."]}}